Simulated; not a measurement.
{"formula": "AgRhF7", "space_group": "Pnma", "property": "lattice thermal conductivity", "of": {"temperature_K": 300}, "method": {"name": "the phonons' Boltzmann equation by relaxation times, with three-phonon and isotope scattering but none by spins, and wave-like tunnelling between branches, on forces from r²SCAN", "program": "The DFT code and phono3py 4.13, with our own scripts for the force constants", "known_error": "In our tests near 300 K, some in PBEsol, crystals that were too anharmonic for this method or had imaginary modes came out at 0.3 to 4 times the measured value."}, "notes": ["The crystal is taken as perfectly ordered, and any mixing of its elements on one kind of site, as in a solid solution, would usually lower the conductivity, and greatly if their masses differ widely.", "The forces are those of the antiferromagnetic state that was calculated, at 0 K. Heat that the spins carry is left out, and so is their scattering of phonons. That scattering would lower the lattice's part, above all where the spins are disordered. In our test at 300 K, MnF₂, MnO and MnTe, and NiO and Fe₂O₃ with a U, came out at 0.7 to 1.4 times their measured conductivities, but Cr₂O₃ at 3.4 times.", "An element's sites are numbered in the order in which the structure lists them.", "Wavevectors q are in the reciprocal axes of the conventional cell.", "The remaining notes are on the crystal's structure and ground state.", "r²SCAN can choose the wrong magnetic order, or give one to a crystal that really has none."], "caution": "Some of these results are doubtful; see the notes after them.", "values": {"conductivity_W_per_m_K": null}, "structure": {"cell": {"a": 7.724, "b": 7.001, "c": 10.174}, "sites": [["Ag", "4c", 0.1489, 0.25, 0.2435], ["Rh", "4c", 0.307, 0.25, 0.5587], ["F", "4c", 0.0259, 0.25, 0.0149], ["F", "4c", 0.0928, 0.25, 0.6306], ["F", "4c", 0.4014, 0.25, 0.1898], ["F", "8d", 0.1182, 0.5631, 0.1808], ["F", "8d", 0.2385, 0.066, 0.4343]], "relaxed_in": "r²SCAN", "starting_structure": "a guess, made by putting other elements into another crystal's structure, and relaxing or resizing it with learned potentials"}, "ground_state": {"method": "r²SCAN", "program": "dft", "energy_above_hull_meV_per_atom": 0, "magnetic_order": "antiferromagnetic"}, "notes_on_the_results": {"notes": ["The conductivity isn't settled, since the fitted force constants give imaginary phonons, among them one of 8i cm⁻¹ at q = (0, 0, 1/4) (in the Brillouin zone of Pnma), with 69% of its kinetic energy on F (18% on F2 and 18% on F4), 17% on Rh and 14% on Ag, which may be the fit's error or a real instability.", "With the imaginary modes simply left out, phono3py gives 0.68 W/(m K) at 300 K, as a mean over directions, with principal values from 0.46 to 1.1. That is by relaxation times and tunnelling, and without four-phonon scattering. It may be far off, and counts as no value. In our test in DFT, five real crystals with modes of up to 110i cm⁻¹ came out at 0.3 to 1.9 times their measured conductivities.", "Its harmonic spectrum, by frozen waves, leaves it unsettled whether any mode is imaginary. The lowest came out at 8i cm⁻¹ at q = (0, 0, 1/4).", "The remaining notes are on the crystal's structure and ground state.", "Without a U, the gap in r²SCAN of a compound with moments on an open d shell can be several times too narrow.", "The ground state leaves out spin–orbit coupling, which is strong on Rh, and can change or remove the moments, and with them the order and any gap."]}, "run_times": {"this_property": ["Drawing of randomly displaced supercells: 2 s on 4 vCPUs (AMD EPYC).", "r²SCAN single point, 44 runs (spin-polarised): from 1.9 min (108 atoms, 12 k-points) to 29 min (180 atoms, 20 k-points) on 16 vCPUs, summing to 7.2 h.", "PBEsol+U single point, 2 runs (36 atoms, 24 k-points, spin-polarised): 74 to 82 s each on 4 vCPUs (Intel Xeon).", "PBEsol+U single point, 2 runs (36 atoms, spin-polarised): 47 s (72 k-points) and 58 s (96 k-points) on 16 vCPUs (Intel Xeon).", "PBEsol+U search for the lowest filling of the orbitals (36 atoms, 4 k-points, spin-polarised, light settings): 6.0 min on 4 vCPUs (Intel Xeon).", "PBEsol+U relaxation (36 atoms, 36 k-points, spin-polarised, 7 steps): 58 s on 16 vCPUs (Intel Xeon).", "PBEsol+U single point with band energies, 2 runs (36 atoms, 72 k-points, spin-polarised): 58 s (bands at 73 k-points) and 86 s (bands at 13 k-points) on 16 vCPUs.", "PBEsol+U DFPT permittivity and Born charges with their ground state (36 atoms, 54 k-points, further k-points of its own for the field's response, spin-polarised): 6.0 min on 16 vCPUs (Intel Xeon).", "phono3py, harmonic phonons, after a fit of force constants to given forces (36 atoms, 125 q-points): 1.8 min on 16 vCPUs (AMD EPYC).", "phono3py, phonon Boltzmann transport by relaxation times with three-phonon scattering, after a fit of force constants to given forces (36 atoms, 125 q-points): 4.1 min on 16 vCPUs (AMD EPYC).", "Together these used 121 vCPU-hours."]}}